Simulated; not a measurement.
{"formula": "CdBr2", "space_group": "P6_3mc", "property": "piezoelectric response", "method": {"name": "r²SCAN+rVV10, from the Berry phases and stresses of strained cells, the Born charges and the vibrations at Γ, at 0 K, with the response to a field in r²SCAN", "program": "dft", "known_error": "In our tests of r²SCAN on three crystals like wurtzite, d₃₃ was 2 to 20% from the measured one, and a soft crystal's coefficients, or those whose electrons' and atoms' parts largely cancel, can be much further off."}, "notes": ["The coefficients are the independent ones of one domain, in Voigt's notation, with x along a and y in the plane of a and b. e is for a held strain, and d for a free crystal. Both change sign in the inverted crystal.", "The remaining notes are on the crystal's structure and ground state.", "The gap of a halide in r²SCAN+rVV10 is typically 25 to 35% too narrow, by our tests."], "caution": "Some of these results are doubtful; see the notes after them.", "values": {"largest_longitudinal_e_C_per_m2": 0.02, "largest_longitudinal_d_pC_per_N": 1.3, "largest_shear_d_pC_per_N": 3.4, "size_of_hydrostatic_d_pC_per_N": 0.1, "largest_longitudinal_g_mV_m_per_N": 20.9, "largest_thickness_coupling_k2_percent": 0.0, "largest_shear_thickness_coupling_k2_percent": 0.1, "largest_clamped_film_e31f_C_per_m2": 0.02, "largest_harvesting_figure_GPa": 0.01, "e_C_per_m2": {"e15": 0.02, "e31": 0.0, "e33": 0.0}, "d_pC_per_N": {"d15": 3.4, "d31": 0.0, "d33": 0.0}, "elastic_constants_GPa": {"C11": 52.6, "C12": 20.6, "C13": 10.4, "C33": 23.9, "C44": 6.2}}, "structure": {"cell": {"a": 3.98, "c": 12.567}, "sites": [["Cd", "2b", "1/3", "2/3", 0], ["Br", "2a", 0, 0, 0.1246], ["Br", "2b", "1/3", "2/3", 0.3753]], "relaxed_in": "r²SCAN+rVV10", "starting_structure": "a calculated one from the Materials Project"}, "ground_state": {"method": "r²SCAN+rVV10", "program": "dft", "energy_above_hull_meV_per_atom": 0, "magnetic_order": "none"}, "notes_on_the_results": {"notes": ["The longitudinal e is largest in size along any direction 54° from c, at +0.02 C/m². Of that, +0.01 comes from the electrons with the atoms held, and +0.01 from the atoms' shifts.", "A plate's most nearly longitudinal thickness vibration has a coupling k² of under 0.1%, however the plate is cut. A shear thickness vibration's k² is up to 0.1%, with the normal along any direction normal to c. Its motion is along (x, y, z) = (0.00, 0.00, 1.00) if the normal lies along x, with an e of 0.02 C/m² in size and a stiffness at zero field of 6.2 GPa. The static permittivity along that normal is 9.0.", "In a film that its substrate holds in the plane, the transverse coefficient e₃₁,f, which is the charge on its faces for a stretch in the plane, is up to 0.02 C/m² in size, with the film's normal along any direction 55° from c. The harvesting figure e₃₁,f²/ε is under 0.1 GPa.", "In size, the largest longitudinal d is 1.3 pC/N, along any direction 55° from c. The largest voltage coefficient g of a plate with electrodes on its faces, which is d over the free crystal's permittivity, both along its normal, is 20.9 mV m/N, along any direction 48° from c. The largest shear coefficient of any cut is 3.4 pC/N in size, with the field along any direction normal to c, and the shear in a plane that contains the field. The hydrostatic coefficient, which is the polarisation that an equal pressure on all sides gives, is 0.1 pC/N in size. For a field along the polar axis, in whichever sense gives the larger result, the least of the three principal strain coefficients is 0.0 pC/N. That is no further from zero than its error of 0.8 pC/N, so its sign isn't settled.", "No total e here reaches 0.1 C/m², and two programs' values can differ by 0.02 C/m², so e and the figures that follow from it are rough.", "The lowest vibration at Γ, at 19 cm⁻¹, is too near zero to tell whether the crystal would distort."]}, "run_times": {"this_property": ["r²SCAN+rVV10 finite-difference Γ-point phonons with their ground state (6 atoms, 72 k-points): 12 s on 16 vCPUs (Intel Xeon).", "r²SCAN DFPT permittivity and Born charges with their ground state (6 atoms, 72 k-points, further k-points of its own for the field's response): 31 s on 4 vCPUs (Intel Xeon).", "r²SCAN+rVV10 single point with Berry-phase polarisation, 5 runs (6 atoms, 98 k-points): 5 to 17 s each on 4 vCPUs, summing to 50 s.", "Together these used 8.6 vCPU-minutes."]}}